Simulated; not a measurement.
{"formula": "Pd5Ag7", "space_group": "C2/m", "property": "orbital make-up of the electronic states", "method": {"name": "r²SCAN, with Löwdin's projections of the states", "program": "our DFT code", "known_error": "In our tests on 61 crystals, our DFT code and VASP agreed within 0.05 eV on a centre and 1 point on a share nine times in ten, but another choice of orbitals often changes a share by 10 to 60% of itself, and typically moves a centre by 0.1 eV, or by 0.3 for an early metal's d and 0.7 for a metal's p."}, "notes": ["Our DFT code projects the states on free atoms' orbitals, made orthogonal by Löwdin's method, and our own script averages over energy, so counts and shares are approximate.", "A shell's centre is the mean energy of the middle 80% of its filled states, over all its element's atoms, and its marks are the means around their 10% and 90% points. Its count includes its share of the bonds, so a formally empty shell has one too.", "Energies are from the Fermi level, and states are counted down to −12 eV. A shell may have gaps between its marks, so its centre is a mean and needn't be a level. Weight in a distant band can pull a mark far out, and the centre too.", "Densities of states are of both spins, and are converged to about 5%, except beside narrow peaks and in dips. Those at the Fermi level are averaged over about 0.1 eV, so beside a steep edge they take in its tail."], "caution": "Some of these results are doubtful; see the notes after them.", "structure": {"cell": {"a": 14.711, "b": 2.837, "c": 10.527, "beta": 117.81}, "sites": [["Pd", "2a", 0, 0, 0], ["Pd", "4i", 0.1679, 0, 0.502], ["Pd", "4i", 0.3069, 0, 0.2532], ["Ag", "2d", 0, 0.5, 0.5], ["Ag", "4i", 0.0287, 0, 0.751], ["Ag", "4i", 0.3323, 0, 0.9965], ["Ag", "4i", 0.36, 0, 0.7476]], "relaxed_in": "r²SCAN", "starting_structure": "a calculated one from the Alexandria database"}, "values": {"filled_shells": {"Pd 4d": {"electrons_per_atom": 9.5, "centre_eV": -2.04, "lower_mark_eV": -4.4, "upper_mark_eV": -0.7}, "Ag 4d": {"electrons_per_atom": 9.9, "centre_eV": -4.44, "lower_mark_eV": -5.7, "upper_mark_eV": -2.6}}, "states_at_the_fermi_level_per_eV_per_atom": 0.29, "mean_states_per_eV_per_atom_in_ranges_from_the_fermi_level": {"−1.5 to 0 eV": 1.23, "−0.3 to 0 eV": 0.37, "0 to 0.3 eV": 0.28, "0 to 1.5 eV": 0.27}, "shares_at_the_fermi_level_percent": {"Pd 4d": 49, "Ag 4d": 8, "the rest": 43}, "states_at_the_fermi_level_per_eV_per_atom_of_its_element": {"Pd 4d": 0.33, "Ag 4d": 0.04}}, "ground_state": {"method": "r²SCAN", "program": "our DFT code", "energy_above_hull_meV_per_atom": 8, "magnetic_order": "none"}, "notes_on_the_results": {"notes": ["Within 1.5 eV of the Fermi level the density of states, per eV and atom and averaged over about 0.1 eV, is highest (1.90) at −1.00 eV. Within 1.5 eV of the Fermi level it is lowest (0.26) at +1.30 eV.", "The rest of the states lies in shells that aren't named, such as most elements' outer s, or in no orbital, as between the atoms. At the Fermi level it is so large that the named shells are a poor description. Most metals' empty p shells aren't projected on, so their neighbours' counts and shares take in part of that weight."]}, "run_times": {"this_property": ["Our DFT code, r²SCAN single point with density of states (12 atoms, 13×13×13 k-mesh, 24×24×24 k-mesh for the density of states): 17 min on 16 vCPUs (Intel Xeon)."]}}